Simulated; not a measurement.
{"formula": "Sr3Pt3Ga", "space_group": "C2/m", "property": "Bader charges", "method": {"name": "r²SCAN, with Bader's analysis of the density", "program": "our DFT code", "known_error": "In our tests on over 100 crystals, our DFT code's and VASP's mean charges of an element differed by 0.01 e in the median, and by about 0.3 e at most, in perchlorates, where our DFT code's match a calculation with all the electrons."}, "notes": ["Sites are numbered by element in the order of the structure's list, and are given only where an element's atoms differ by 0.05 e or more.", "A Bader charge is not an oxidation state: in a salt it's usually smaller, and in an alloy it also counts how the atoms share the space.", "Our own script averages the atoms' charges, and gives any maximum of the density on a bond between two like atoms of a non-metal or metalloid to those atoms.", "Electrons between the atoms, as in an electride, count as an atom's unless the density has a maximum there.", "The values leave out spin–orbit coupling."], "values": {"mean_charges_e": {"Sr": 1.35, "Pt": -1.46, "Ga": 0.35}, "charges_of_unlike_sites_e": {"Pt1": -1.34, "Pt2": -1.5, "Pt3": -1.55}, "mean_basin_volumes_Å3": {"Sr": 19.7, "Pt": 32.8, "Ga": 16.5}}, "structure": {"cell": {"a": 11.182, "b": 4.419, "c": 15.127, "beta": 111.49}, "sites": [["Sr", "4i", 0.0234, 0, 0.3804], ["Sr", "4i", 0.1017, 0, 0.9239], ["Sr", "4i", 0.2501, 0, 0.229], ["Pt", "4i", 0.3608, 0, 0.459], ["Pt", "4i", 0.3903, 0, 0.9201], ["Pt", "4i", 0.4365, 0, 0.7546], ["Ga", "4i", 0.2598, 0, 0.5909]], "relaxed_in": "r²SCAN", "starting_structure": "a calculated one from the Alexandria database"}, "ground_state": {"method": "r²SCAN", "program": "our DFT code", "energy_above_hull_meV_per_atom": 34, "magnetic_order": "none"}, "run_times": {"this_property": ["Our DFT code, r²SCAN single point with Bader charges (14 atoms, 288 k-points): 24 s on 16 vCPUs (AMD EPYC)."]}}